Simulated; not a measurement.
{"formula": "Ga2O3", "space_group": "C2/m", "property": "relaxed structure and ground state", "method": {"name": "revPBE+D3", "program": "dft", "in_general": "The crystal is relaxed with density functional theory in a plane-wave PAW code, using revPBE+D3, with spin. That is revPBE, a GGA functional, with the D3(BJ) correction for dispersion forces. DFT starts from a learned potential's guess (PET-MAD or PET-OMat) where that lies near the starting structure, and from the starting structure too where the guess goes far. A few collinear magnetic orders are tried wherever a moment survives, and the relaxation keeps the starting symmetry unless such an order lowers it. All this is at 0 K, for perfectly ordered crystals, without zero-point energy, spin–orbit coupling or a Hubbard U."}, "structure": {"cell": {"a": 12.353, "b": 3.068, "c": 5.855, "beta": 103.68}, "sites": [["Ga", "4i", 0.0907, 0, 0.2955], ["Ga", "4i", 0.3409, 0, 0.1865], ["O", "4i", 0.1667, 0, 0.6088], ["O", "4i", 0.1729, 0, 0.0622], ["O", "4i", 0.4963, 0, 0.7549]], "relaxed_in": "revPBE+D3", "starting_structure": "a measured one from the Crystallography Open Database", "before_relaxation": {"space_group": "C2/m", "cell": {"a": 12.214, "b": 3.037, "c": 5.798, "beta": 103.83}, "sites": [["Ga", "4i", 0.0905, 0, 0.2946], ["Ga", "4i", 0.3413, 0, 0.186], ["O", "4i", 0.1645, 0, 0.6098], ["O", "4i", 0.1733, 0, 0.0632], ["O", "4i", 0.4959, 0, 0.7566]]}}, "values": {"volume_Å3_per_atom": 10.78, "density_g_per_cm3": 5.77, "formation_energy_eV_per_atom": -1.82, "band_gap_eV": 2.2, "least_direct_gap_eV": 2.23, "magnetic_order": "none"}, "measured": ["Measured at 273 K: a = 12.214 Å, b = 3.037 Å, c = 5.798 Å and β = 103.83° (Åhman et al., Acta Crystallographica C, 1996; COD 2004987). The relaxed volume is 3.2% larger. In the measured cell, the relaxed fractional coordinates put every atom within 0.03 Å of its measured place."], "notes_on_the_results": {"notes": ["Relaxed Ga₂O₃: space group C2/m, 10 atoms in the primitive cell, 10.78 Å³ per atom, 5.77 g/cm³", "Neighbours: Ga1 has 4 O (1 at 1.85, 2 at 1.86 and 1 at 1.88 Å) [GaO₄ tetrahedron, angles 106 to 119°]. Ga2 has 6 O (3 at 1.96, 1 at 2.03 and 2 at 2.09 Å) [GaO₆ octahedron, angles 81 to 103°]. O1 has 3 Ga (1 at 1.85 and 2 at 1.96 Å). O2 has 4 Ga (1 at 1.88, 1 at 2.03 and 2 at 2.09 Å). O3 has 3 Ga (2 at 1.86 and 1 at 1.96 Å). The shortest Ga–Ga distance is 3.07 Å.", "Formation energy: −1.820 eV per atom, from α-Ga (space group Cmce) and O₂ molecules.", "Magnetism: no moments survive from a start with parallel spins.", "Band gap (revPBE+D3): 2.20 eV, indirect, from a point near k = (1, 0.11, −0.5) to Γ. The least direct gap is 2.23 eV, at Γ. Here k is in the reciprocal axes of the conventional cell."]}, "run_times": {"this_calculation": ["revPBE+D3 single point, 2 runs (10 atoms): 5 s (405 k-points) and 7 s (96 k-points, spin-polarised) on 4 vCPUs (AMD EPYC).", "revPBE+D3 relaxation (10 atoms, 96 k-points, 7 steps): 60 s on 4 vCPUs (Intel Xeon).", "revPBE+D3 single point with band energies, 2 runs (10 atoms, 96 k-points): 3 s (bands at 28 k-points) and 9 s (bands at 169 k-points) on 4 vCPUs (AMD EPYC).", "s-dftd3, D3 dispersion energies at several volumes (10 atoms): 2 s on 4 vCPUs (AMD EPYC).", "Together these used 5.7 vCPU-minutes."]}}